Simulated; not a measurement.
{"formula": "FePt", "space_group": "P4/mmm", "property": "relaxed structure and ground state", "method": {"name": "r²SCAN+rVV10", "program": "dft", "spin_orbit_shift_from": {"band gap": "r²SCAN+rVV10+SOC", "formation energy": "r²SCAN+rVV10+SOC"}, "in_general": "The crystal is relaxed with density functional theory in a plane-wave PAW code, using r²SCAN+rVV10, with spin. That is r²SCAN, a meta-GGA functional, with the nonlocal rVV10 term for dispersion forces. DFT starts from a learned potential's guess (PET-MAD or PET-OMat) where that lies near the starting structure, and from the starting structure too where the guess goes far. A few collinear magnetic orders are tried wherever a moment survives, and the relaxation keeps the starting symmetry unless such an order lowers it. All this is at 0 K, for perfectly ordered crystals, without zero-point energy, spin–orbit coupling or a Hubbard U.", "caveats": ["In our tests, without rVV10, r²SCAN made most magnetic metals' net moments too large, a few by over half. A weak moment can be several times too large, and even a large one may not be real.", "r²SCAN puts the magnetic metals Cr, Fe and Co too low in energy beside many of their compounds, so one that has been made can seem unstable, most of all where that element is among its competing phases. In our tests, the formation energies of CoSb, Co₂P, Zr₂Co, HfCo₂, FeGe, FeSi and Cr₃Si lay about 0.1 to 0.2 eV per atom above measured ones, but those of Pt's alloys with Cr or Fe (CrPt₃, FePt, FePt₃ and Fe₃Pt) lay about as far below."]}, "notes": ["r²SCAN puts the magnetic metals Cr, Fe and Co too low in energy beside many of their compounds, so one that has been made can seem unstable, most of all where that element is among its competing phases. In our tests, the formation energies of CoSb, Co₂P, Zr₂Co, HfCo₂, FeGe, FeSi and Cr₃Si lay about 0.1 to 0.2 eV per atom above measured ones, but those of Pt's alloys with Cr or Fe (CrPt₃, FePt, FePt₃ and Fe₃Pt) lay about as far below.", "In our tests, without rVV10, r²SCAN made most magnetic metals' net moments too large, a few by over half. A weak moment can be several times too large, and even a large one may not be real."], "structure": {"cell": {"a": 2.722, "c": 3.712}, "sites": [["Fe", "1a", 0, 0, 0], ["Pt", "1d", 0.5, 0.5, 0.5]], "relaxed_in": "r²SCAN+rVV10", "starting_structure": "a measured one from the Crystallography Open Database", "before_relaxation": {"space_group": "P4/mmm", "cell": {"a": 2.722, "c": 3.7}, "sites": [["Fe", "1a", 0, 0, 0], ["Pt", "1d", 0.5, 0.5, 0.5]]}}, "values": {"volume_Å3_per_atom": 13.75, "density_g_per_cm3": 15.15, "formation_energy_eV_per_atom": -0.333, "cohesive_energy_eV_per_atom": 5.86, "band_gap_eV": 0.0, "formation_energy_with_spin_orbit_eV_per_atom": -0.32, "band_gap_with_spin_orbit_eV": 0.0, "magnetic_order": "ferromagnetic", "net_spin_moment_μB_per_formula_unit": 3.55, "largest_atomic_spin_moment_μB": 3.27}, "measured": ["Measured at an unlisted temperature: a = 2.722 Å and c = 3.700 Å (Yuasa et al., Journal of the Physical Society of Japan 63, 3129, 1994; COD 1540807). The relaxed volume is 0.3% larger."], "notes_on_the_results": {"notes": ["Relaxed FePt: space group P4/mmm, 2 atoms in the primitive cell, 13.75 Å³ per atom, 15.15 g/cm³", "Neighbours: Fe has 8 Pt at 2.67 Å and 4 Fe at 2.72 Å [cuboctahedron]. Pt has 8 Fe at 2.67 Å and 4 Pt at 2.72 Å [cuboctahedron].", "Formation energy: −0.333 eV per atom, from ferromagnetic bcc Fe (space group Im-3m) and fcc Pt (space group Fm-3m).", "Cohesive energy: 5.86 eV per atom, from free atoms. The elements' own are Fe 4.92, Pt 6.12. The calculated values leave out spin–orbit coupling.", "Magnetism: ferromagnetic, with a net moment of 3.55 μB per formula unit (μ₀M = 1.502 T). The moments within atomic spheres, whose radii are about 0.4 of each atom's shortest bond and so grow with it, are Fe 3.27, Pt 0.40 μB.", "This is the lowest state found from ten collinear starts. On the structure relaxed from parallel spins, rougher runs with fewer k-points give the states these energies in meV per Fe, by the share of Fe–Fe pairs that are opposed: parallel, 0; none at 2.72 Å, half at 3.71 Å and none at 3.85 Å, +25; none at 2.72 Å, all at 3.71 Å and none at 3.85 Å, +25; half at 2.72 Å, none at 3.71 Å and all at 3.85 Å, +54; all at 2.72 Å, all at 3.71 Å and none at 3.85 Å, +84. With each relaxed and with the full k-points, the best other state lies 23 meV per Fe higher. The list leaves out further states, from +169 up.", "Band gap (r²SCAN+rVV10): none, so it is a metal. The density of states at the Fermi level, averaged over about 0.1 eV, is 0.61 per eV per atom. Its spin polarisation is 55%, in favour of the minority spin.", "In r²SCAN+rVV10 it is a metal with spin–orbit coupling and without it. The coupling hardly changes the density of states at the Fermi level.", "Spin moments in μB with the coupling (and without it, on the same k-mesh), started from the ground state's own along c: Fe 3.26 (3.27), Pt 0.40 (0.40), net 3.53 (3.54) per formula unit. Orbital moments aren't counted.", "In r²SCAN+rVV10 the coupling raises the formation energy by 0.013 eV per atom, to −0.320."]}, "run_times": {"this_calculation": ["r²SCAN+rVV10 single point, 13 runs: from 6 s (2 atoms, 1,936 k-points, light settings) to 29 s (4 atoms, 1,024 k-points, spin-polarised, light settings) on 4 vCPUs (Intel Xeon), summing to 3.5 min.", "r²SCAN+rVV10 single point (8 atoms, 504 k-points, spin-polarised, light settings): 8 s on 16 vCPUs (AMD EPYC).", "r²SCAN+rVV10 relaxation, 2 runs (spin-polarised): 72 s (2 atoms, 3,042 k-points, 5 steps) and 74 s (4 atoms, 686 k-points, 6 steps) on 4 vCPUs (Intel Xeon).", "r²SCAN+rVV10 relaxation, 5 runs (spin-polarised): from 9 s (4 atoms, 726 k-points, 4 steps) to 42 s (2 atoms, 7,776 k-points, 5 steps) on 16 vCPUs, summing to 2.5 min.", "r²SCAN+rVV10 single point with band energies (2 atoms, 7,776 k-points, bands at 603 k-points, spin-polarised): 44 s on 4 vCPUs (Intel Xeon).", "r²SCAN+rVV10 single point with density of states (2 atoms, 5,324 k-points, spin-polarised): 50 s on 4 vCPUs (Intel Xeon).", "r²SCAN+rVV10+SOC single point with density of states (2 atoms, 5,324 k-points): 31 s on 16 vCPUs (Intel Xeon).", "Together these used 81 vCPU-minutes."]}}